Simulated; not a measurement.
{"formula": "CdZnTe2", "space_group": "P-4m2", "property": "a calculation that gave no result", "of": {"calculation": "a search for hops corrected by DFT", "settings": {"ion": "Zn", "by": "interstitial", "directions": 1}}, "method": {"name": "a search for hops corrected by DFT, for the crystal as relaxed in r²SCAN+rVV10", "program": "UPET 0.3.1, and the DFT code"}, "notes": ["The remaining notes are on the crystal's structure and ground state.", "The gap in r²SCAN+rVV10 is typically 20 to 30% too narrow, by our tests.", "With spin–orbit coupling a gap in r²SCAN+rVV10 is usually too narrow, so it needn't be nearer the real one than the gap without."], "structure": {"cell": {"a": 4.436, "c": 6.346}, "sites": [["Cd", "1a", 0, 0, 0], ["Zn", "1c", 0.5, 0.5, 0.5], ["Te", "2g", 0, 0.5, 0.2705]], "relaxed_in": "r²SCAN+rVV10", "starting_structure": "an ordered model of a disordered alloy, made by putting other elements into a structure from the Materials Project or the Crystallography Open Database and relaxing it with the learned potential PET-OMat"}, "ground_state": {"method": "r²SCAN+rVV10", "program": "dft", "energy_above_hull_meV_per_atom": 12, "magnetic_order": "none"}, "notes_on_the_results": {"notes": ["No barrier is given for interstitial Zn, since DFT didn't settle the saddle in 10 steps from the learned potential's structure. The search ran in the learned potential PET-MAD, in a supercell of 64 atoms that repeats every 12.7 Å, with the crystal's lattice held. The interstitial is made by adding Zn²⁺, against a uniform background charge. As the potential relaxes it in this supercell, without DFT, the interstitial can rest in several forms. Form A is at (0.00, 0.00, 0.50), with 4 Te at 2.69 Å and 2 Cd at 3.30 Å. Form B, which is 0.08 eV higher, is at (0.50, 0.50, 0.00), with 4 Te at 2.78 Å and 4 Cd at 3.28 Å. Form C, which is 0.19 eV higher, is at (0.50, 0.00, 0.26), with 2 Cd at 2.80 Å, 6 Te at 3.05 to 3.42 Å and 2 Zn at 2.77 Å. Form D, which is 0.78 eV higher, is a pair of Zn atoms 2.62 Å apart that share one Zn site. In r²SCAN+rVV10, form A is the lowest, and form B is 0.15 eV higher and form C is 0.66 eV higher. Energies are counted from the interstitial's lowest form, and the potential's values, in the same supercell, are in brackets. Those, and the lengths of the hops, come from structures that the potential relaxed and DFT didn't. The interstitial's hop calculated in r²SCAN+rVV10 is one from form A to form C, of 2.69 Å along ⟨201⟩, with its saddle at 0.97 eV (0.48). DFT's steps broke off before they had settled the saddle at 0.97 eV, so that energy is only the last step's, and is no result. For the lowest interstitial, DFT's energy is that of a structure which the potential relaxed and DFT didn't. The potential's own energies, on structures that it relaxed and DFT didn't, give 0.48 eV in this supercell. Taken as they stand, DFT's give a path in the ab plane at 0.97 eV. That figure comes from a run that broke down, so it is no result. The potential's own figures are also in doubt, since the interstitial's forms shift against each other by 0.20 eV between supercells of 64 and 256 atoms. Within one search, any second potential only recalculates the energies, with no atom moved, and its figures aren't given here.", "The remaining notes are on the crystal's structure and ground state.", "Another structure of this formula, one from the Materials Project in space group I-42d, lies 8 meV per atom below the crystal."]}, "run_times": {"this_calculation": ["The learned potential PET-MAD, relaxations and nudged elastic bands for an interstitial's hops (65 atoms, at least 3 paths, minima and saddles relaxed again with 257 atoms): 64 s on 16 vCPUs (AMD EPYC).", "The learned potential PET-MAD, finite-difference Hessian to precondition DFT's steps, 4 runs (65 atoms): 36 to 61 s each on 4 vCPUs, summing to 3.2 min.", "r²SCAN+rVV10 single point, 17 runs (65 atoms, 1 k-point, charged cell): 15 to 22 s each on 16 vCPUs (AMD EPYC), summing to 5.3 min.", "Together these used 1.9 vCPU-hours."]}}